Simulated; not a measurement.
{"formula": "SrAl3Ge", "space_group": "I4mm", "property": "relaxed structure and formation energy", "method": {"name": "r²SCAN", "program": "dft", "known_error": "On alloys and other crystals with few anions or none in our tests, it missed measured formation enthalpies by 0.05 eV per atom and volumes by 1.5% on average. Its competing phases and elements may have used any of our builds. Put on one zero, their energies agreed within 0.13 meV per atom in nine of ten, but about one magnetic run in fifty ended in another state."}, "notes": ["A learned potential took the relaxation's first steps, and DFT finished it. No distortion of lower symmetry was looked for, except any that an order of spins or orbitals brings, so the crystal may be unstable against one.", "The hull is built from a list of measured and predicted phases of these elements, in the same method. Most of those were relaxed by a learned potential and then loosely by DFT, which in a few left the potential's cell as it was.", "The states at the Fermi level are averaged over about 0.1 eV.", "A label such as Al1 counts that element's sites, in the structure's order.", "The formation energy is relative to fcc Sr (ferromagnetic in r²SCAN, unlike the real metal; the moments lower that metal by about 8 meV per Sr atom), fcc Al and diamond Ge.", "Our list of phases has no other structure of this formula, so none was compared."], "values": {"formation_energy_eV_per_atom": -0.301, "energy_above_hull_meV_per_atom": 74, "cohesive_energy_eV_per_atom": 3.59, "band_gap_eV": 0.0, "states_at_fermi_level_per_eV_per_atom": 0.49, "unenhanced_sommerfeld_coefficient_mJ_per_K2_per_mol_of_atoms": 1.15, "density_g_per_cm3": 3.69, "volume_Å3_per_atom": 21.71, "magnetic_order": "none", "dimensions_of_bonding": 3, "is_polar": true, "nearest_neighbours_Å": {"Al–Ge": 2.62, "Al–Al": 2.63, "Sr–Ge": 3.38}, "neighbours": {"Sr": "4 Ge at 3.38 Å and 12 Al (4 at 3.43, 4 at 3.51 and 4 at 3.55 Å)", "Al1": "1 Ge at 2.62 Å, 4 Al at 2.63 Å and 4 Sr at 3.43 Å", "Al2": "6 Al (2 at 2.63 and 4 at 3.14 Å), 2 Ge at 2.66 Å and 4 Sr (2 at 3.51 and 2 at 3.55 Å) [distorted cuboctahedron]", "Ge": "5 Al (1 at 2.62 and 4 at 2.66 Å) and 4 Sr at 3.38 Å"}, "lowest_mixture_of_other_formulas": [{"formula": "SrAl4", "space_group": "I4/mmm", "share_of_atoms": 0.5, "formation_energy_eV_per_atom": -0.26, "structure_is_from": "the Materials Project"}, {"formula": "SrAl2Ge2", "space_group": "P-3m1", "share_of_atoms": 0.5, "formation_energy_eV_per_atom": -0.489, "structure_is_from": "the Materials Project"}], "energy_above_that_mixture_meV_per_atom": 74}, "structure": {"cell": {"a": 4.445, "c": 10.988}, "sites": [["Sr", "2a", 0, 0, 0], ["Al", "2a", 0, 0, 0.3757], ["Al", "4b", 0, 0.5, 0.2475], ["Ge", "2a", 0, 0, 0.6139]], "relaxed_in": "r²SCAN", "before_relaxation": {"source": "a calculated one from the Alexandria database", "space_group": "I4mm", "cell": {"a": 4.468, "c": 11.052}, "sites": [["Sr", "2a", 0, 0, 0], ["Al", "2a", 0, 0, 0.3769], ["Al", "4b", 0, 0.5, 0.2482], ["Ge", "2a", 0, 0, 0.6134]]}}, "notes_on_the_results": {"notes": ["No moments survive from a start with parallel spins."]}, "run_times": {"relaxation_and_ground_state": ["The learned potential PET-MAD, first guess at the structure, which DFT may not use (5 atoms): 10 s on 4 vCPUs (Intel Xeon).", "r²SCAN single point, 4 runs (5 atoms): from 5 s (75 k-points, spin-polarised) to 7 s (288 k-points, spin-polarised, light settings) on 4 vCPUs (AMD EPYC), summing to 24 s.", "r²SCAN relaxation (5 atoms, 400 k-points, 6 steps): 18 s on 4 vCPUs (AMD EPYC).", "r²SCAN relaxation (5 atoms, 864 k-points, 5 steps): 7 s on 16 vCPUs (AMD EPYC).", "r²SCAN single point with band energies (5 atoms, 400 k-points, bands at 184 k-points): 15 s on 4 vCPUs (AMD EPYC).", "Together these used 6.3 vCPU-minutes."]}}